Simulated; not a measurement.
{"formula": "Na2UTeO7", "space_group": "Ama2", "property": "Seebeck coefficient against doping and temperature", "of": {"carriers": "holes"}, "method": {"name": "Boltzmann equation at a constant relaxation time, on HSE06's bands with spin–orbit coupling, as our own script fitted them to its levels and r²SCAN's", "program": "The DFT code and BoltzTraP2 26.3.1", "known_error": "In our only tests with gaps over 1 eV in r²SCAN, on three oxides and TiCoSb, whose gaps reach 2.2 eV, it fell short of all 14 measured coefficients, typically by a third."}, "notes": ["BoltzTraP2 interpolated the bands from 98 k-points that symmetry leaves distinct, and misses further points near the edges by about 2 meV.", "Each mass is that of one parabolic band with as many holes and the same conductivity or Seebeck coefficient.", "The values without an axis are for grains of all orientations side by side.", "While one sign of carrier conducts, the coefficient depends on how the relaxation time changes with energy, and not on its length. The second set of values has scattering in proportion to the density of states, which in doped crystals missed measurements by more, nearly always falling short, and sometimes had the wrong sign.", "Doping only moves the Fermi level in the static crystal's bands, which is crude at 10²¹ per cm³. Phonon drag and polarons are left out, and whether the crystal can be so doped or so heated isn't calculated.", "The remaining notes are on the crystal's structure and ground state.", "Where empty 5f levels set the gap, that in r²SCAN can be far narrower than a hybrid functional's, and we haven't tested it against measurement.", "With spin–orbit coupling a gap in r²SCAN is usually too narrow, so it needn't be nearer the real one than the gap without."], "caution": "Some of these results are doubtful; see the notes after them.", "structure": {"cell": {"a": 7.534, "b": 10.406, "c": 7.531}, "sites": [["Na", "4a", 0, 0, 0], ["Na", "4b", 0.25, 0.2305, 0.2621], ["U", "4b", 0.25, 0.2373, 0.75], ["Te", "4a", 0, 0, 0.5188], ["O", "4b", 0.25, 0.0532, 0.5262], ["O", "4b", 0.25, 0.1474, 0.964], ["O", "4b", 0.25, 0.3279, 0.5401], ["O", "8c", 0.0175, 0.371, 0.1955], ["O", "8c", 0.0457, 0.3786, 0.8363]], "relaxed_in": "r²SCAN", "starting_structure": "a calculated one from the Materials Project"}, "values": {"net_doping_per_cm3": [1e+18, 1e+19, 1e+20, 1e+21], "seebeck_coefficient_microvolt_per_K": {"300 K": [745, 546, 349, 155], "600 K": [793, 594, 396, 196], "900 K": [810, 612, 413, 212]}, "seebeck_coefficient_with_scattering_by_density_of_states_microvolt_per_K": {"300 K": [709, 510, 315, 139], "600 K": [782, 583, 385, 189], "900 K": [806, 608, 409, 209]}, "seebeck_coefficient_by_axis_microvolt_per_K": {"a": {"300 K": [716, 518, 320, 128], "600 K": [783, 585, 387, 191], "900 K": [811, 612, 414, 215]}, "b": {"300 K": [736, 538, 340, 153], "600 K": [797, 599, 401, 203], "900 K": [817, 619, 420, 219]}, "c": {"300 K": [754, 555, 357, 160], "600 K": [792, 594, 395, 194], "900 K": [808, 609, 410, 208]}}, "conductivity_over_relaxation_time_1e18_per_ohm_m_s": {"300 K": [0.0037, 0.037, 0.36, 3.2], "600 K": [0.0025, 0.025, 0.25, 2.3], "900 K": [0.0019, 0.019, 0.19, 1.8]}, "conductivity_over_relaxation_time_by_axis_1e18_per_ohm_m_s": {"a": {"300 K": [0.0013, 0.013, 0.13, 1.0], "600 K": [0.00078, 0.0077, 0.076, 0.68], "900 K": [0.00058, 0.0058, 0.057, 0.53]}, "b": {"300 K": [0.0027, 0.027, 0.27, 2.2], "600 K": [0.0018, 0.018, 0.18, 1.7], "900 K": [0.0014, 0.014, 0.14, 1.3]}, "c": {"300 K": [0.0071, 0.071, 0.7, 6.3], "600 K": [0.0049, 0.049, 0.49, 4.5], "900 K": [0.0037, 0.037, 0.37, 3.4]}}, "fermi_level_below_the_valence_band_top_eV": {"300 K": [-0.17, -0.11, -0.05, 0.02], "600 K": [-0.39, -0.27, -0.15, -0.02], "900 K": [-0.62, -0.45, -0.27, -0.08]}, "conductivity_mass_in_electron_masses": {"300 K": [7.6, 7.6, 7.7, 8.9], "600 K": [11, 11, 11, 12], "900 K": [15, 15, 15, 16]}, "seebeck_mass_in_electron_masses": {"300 K": [7.0, 7.0, 7.0, 6.4], "600 K": [5.1, 5.1, 5.0, 4.6], "900 K": [3.9, 3.9, 3.8, 3.5]}, "highest_power_factor_over_relaxation_time_1e10_W_per_m_K2_s": {"300 K": 7.9, "600 K": 8.8, "900 K": 7.9}, "doping_at_that_power_factor_per_cm3": {"300 K": 7e+20, "600 K": 1e+21, "900 K": 1e+21}, "seebeck_coefficient_at_that_power_factor_microvolt_per_K": {"300 K": 183, "600 K": 196, "900 K": 212}, "gap_of_these_bands_eV": 3.63}, "ground_state": {"method": "r²SCAN", "program": "dft", "energy_above_hull_meV_per_atom": 0, "magnetic_order": "none"}, "notes_on_the_results": {"notes": ["The holes are so heavy that they may hop rather than move in bands, which the calculation assumes.", "The bands are r²SCAN's, corrected by a fit to HSE06's own levels at 38 k-points. Near the edges the fit misses a point that is left out of it by about 7 meV, on average.", "The bands have a gap of 3.63 eV, against a gap of 2.01 eV in r²SCAN with spin–orbit coupling. HSE06 places f bands only roughly, so these results would be unreliable if the narrow f bands of U lay near a band edge, which this calculation doesn't tell.", "Within 0.3 eV of their top, the valence bands have maxima at the zone-boundary point k = (0.5, 0.5, 0.5) (2 valleys), at a point near k = (0.5, 0, 0.57) (2 valleys, in one spin–orbit branch, 0.07 eV lower), at the zone-boundary point k = (0, 0.5, 0.5) (2 valleys, in one spin–orbit branch, 0.14 eV lower) and at a point near k = (0.5, 0, 0.53) (2 valleys, in one spin–orbit branch, 0.16 eV lower). Here k is in the reciprocal axes of the conventional cell. Valleys with a barrier of under 15 meV between them count as one. Where the coupling parts the spins, a valley that is named for a point may lie beside it.", "The highest power factor is sought among the dopings of 10¹⁷ to 10²¹ per cm³ that give the coefficient the carriers' own sign, and leave the Fermi level within 0.5 eV of the gap. At 600 and 900 K it is still rising at one of those limits."]}, "run_times": {"this_property": ["r²SCAN+SOC single point with band energies, 5 runs (22 atoms, 36 k-points): from 21 s (bands at 8 k-points) to 97 s (bands at 59 k-points) on 16 vCPUs, summing to 4.0 min.", "Gaussian-process model of a hybrid's correction to the bands, 3 runs: 2 to 3 s each on 4 vCPUs (AMD EPYC), summing to 7 s.", "HSE06+SOC single point with band energies, 5 runs (22 atoms, 3×3×3 k-mesh, bands at 6 k-points, light settings): 6.3 to 9.9 min each on 32 vCPUs (Intel Xeon), summing to 39 min.", "BoltzTraP2, band interpolation and Boltzmann transport (22 atoms, 36 bands, 98 irreducible k-points): 8 s on 4 vCPUs (AMD EPYC).", "BoltzTraP2, band interpolation and search for valleys (22 atoms, 36 bands, 98 irreducible k-points): 3 s on 4 vCPUs (AMD EPYC).", "Together these used 22 vCPU-hours."]}}